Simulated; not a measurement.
{"formula": "Cs6UO6", "space_group": "R-3", "property": "spin–orbit splittings at the band edges", "method": {"name": "r²SCAN with spin–orbit coupling", "program": "dft", "known_error": "In our tests on 11 semiconductors with no atom heavier than tellurium, r²SCAN's split-off energies were typically 5% under the measured ones (in Carrier and Wei, arXiv:cond-mat/0403409), while its gaps are usually too narrow, and its spin splittings have had only one test against measurement (Sakano et al., arXiv:1205.3005)."}, "notes": ["The bands, and so the gap, were made self-consistent with spin–orbit coupling, with no atom moved.", "The crystal has an inversion, which with time reversal keeps every level twofold, so no band's spins are split.", "Coordinates of k are in the reciprocal axes of the conventional cell.", "The remaining notes are on the crystal's structure and ground state.", "Where empty 5f levels set the gap, that in r²SCAN+rVV10 can be far narrower than a hybrid functional's, and we haven't tested it against measurement.", "With spin–orbit coupling a gap in r²SCAN+rVV10 is usually too narrow, so it needn't be nearer the real one than the gap without."], "structure": {"cell": {"a": 10.618, "c": 9.677}, "sites": [["Cs", "18f", 0.0454, 0.2443, 0.6669], ["U", "3a", 0, 0, 0], ["O", "18f", 0.0292, 0.1752, 0.1251]], "relaxed_in": "r²SCAN+rVV10", "starting_structure": "a guess, made by putting other elements into another crystal's structure, and relaxing or resizing it with learned potentials"}, "values": {"r²SCAN_gap_without_the_coupling_eV": 2.56, "r²SCAN_gap_with_the_coupling_eV": 2.29, "valence_top_at": "zone-boundary point k = (0.5, 0.5, 0)", "conduction_bottom_at": "zone-boundary point k = (0, 1, 0.5)", "valence_spin_splitting_meV": 0, "valence_spin_splitting_coefficient_α_eV_Å": 0, "conduction_spin_splitting_meV": 0, "conduction_spin_splitting_coefficient_α_eV_Å": 0}, "ground_state": {"method": "r²SCAN+rVV10", "program": "dft", "energy_above_hull_meV_per_atom": 0, "magnetic_order": "none"}, "notes_on_the_results": {"notes": ["Without the coupling, the valence edge at the zone-boundary point k = (0.5, 0.5, 0) has three levels within 392 meV. With it, the second pair of levels there lies 261 meV lower than the first, and the third 614 meV lower. The closest fit to one threefold level has a split-off energy of 403 meV. That doesn't count as a value, since levels so far apart may be unrelated, and fit by chance.", "Without the coupling, the conduction edge isn't a threefold level that lies clear of the other bands, so it gets no split-off energy."]}, "run_times": {"this_property": ["r²SCAN single point, 2 runs (13 atoms): 14 s (54 k-points) and 29 s (144 k-points) on 4 vCPUs (Intel Xeon).", "r²SCAN single point with band energies, 2 runs (13 atoms, 54 k-points): 19 s (bands at 18 k-points) and 25 s (bands at 32 k-points) on 4 vCPUs (Intel Xeon).", "r²SCAN+SOC single point with band energies (13 atoms, 54 k-points, with a search for the band edges over many further k-points): 21 s on 16 vCPUs (Intel Xeon).", "Together these used 11 vCPU-minutes."]}}